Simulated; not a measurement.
{"series": "AlH3F* + RuF4* → RuHF4* + AlH2F*, on the clean faces of conductors", "what_changes": "the face", "about": "These values are gathered from the members' own records, and the series may have further members that aren't given here. A pair of members is compared in the methods that have both. The methods disagree on it if two put it in opposite orders, each by more than any stated margin, and it's otherwise too close to tell if one is within that margin. Signs are counted likewise. A percentage is null where the mean size is within the margin. Agreement between methods doesn't show that they're right.", "quantities": [{"quantity": "the reaction's energy, in eV", "methods_and_checks": ["Plane-wave PAW DFT. rev-vdW-DF2 made the structures and vibrations, from starts that learned potentials proposed, and r²SCAN+rVV10, optB88-vdW and RPBE are single points on those structures. optB88-vdW is close kin to rev-vdW-DF2, so their agreement shows little, and RPBE has no dispersion, so it binds large fragments too weakly. A star marks what is adsorbed. Each fragment is alone in its cell on a clean face, where a film that grows is crowded and rough. Energies are electronic, with no zero-point energy unless they say so. Against 9 binding energies of H, O and small molecules on Ru, Rh and Ir, derived from measurements, the mean absolute error was 0.33 eV (29% of the mean size) in rev-vdW-DF2, 0.49 (43%) in r²SCAN+rVV10, 0.33 (29%) in optB88-vdW and 0.29 (25%) in RPBE. In rev-vdW-DF2, all of them were too strong. RPBE's error is mostly that of NH₃ and two alkanes, which it binds too weakly or not at all. In rev-vdW-DF2, 7 differences between them of over 0.2 eV (0.61 on average) were 25% off, and 100% had the right sign. So rev-vdW-DF2 missed our pass mark (0.2 eV and 25%, with differences under 50% off and 85% right in sign). Trends between faces are barely tested. No measured case had a halogen, a precursor or a large ligand, or was on Mo or a compound. In all 26 whole reactions that were checked against tabulated enthalpies (of metal halides, carbonyls and RuO₄), all four methods put the way from the gaseous precursor to the film too far uphill, by a mean 1.6 to 1.9 eV a molecule (47% to 57% of the mean size). Their spread doesn't show this error, and how it's shared among the steps is unknown."], "members": [{"member": "Ru(0001)", "rev-vdW-DF2": 0.37, "r²SCAN+rVV10": 0.51, "optB88-vdW": 0.46, "RPBE": 0.25}, {"member": "RuAl(100)", "rev-vdW-DF2": 0.85, "r²SCAN+rVV10": 0.94, "RPBE": 0.79}, {"member": "RuAl(110)", "note": "RuF4* has a moment, but r²SCAN+rVV10 would make the whole slab a magnet. So that method ran without spin, and its energy includes rev-vdW-DF2's change with spin, of -0.00 eV.", "rev-vdW-DF2": -0.23, "r²SCAN+rVV10": -0.39, "optB88-vdW": 0.02, "RPBE": -0.51}]}, {"quantity": "the barrier, as the rise from the reactants to the highest of them, the top and the products, in eV", "methods_and_checks": ["Plane-wave PAW DFT. rev-vdW-DF2 made the structures and vibrations, from starts that learned potentials proposed, and r²SCAN+rVV10, optB88-vdW and RPBE are single points on those structures. optB88-vdW is close kin to rev-vdW-DF2, so their agreement shows little, and RPBE has no dispersion, so it binds large fragments too weakly. A star marks what is adsorbed. Each fragment is alone in its cell on a clean face, where a film that grows is crowded and rough. Energies are electronic, with no zero-point energy unless they say so. Against 15 barriers of small molecules on Ru, Rh, Ir and NiAl, derived from measurements (three are those of functionals that match molecular beams, one of them RPBE), the mean absolute error was 0.41 eV (46% of the mean size) in rev-vdW-DF2, 0.50 (55%) in r²SCAN+rVV10, 0.35 (39%) in optB88-vdW and 0.16 (18%) in RPBE. On average rev-vdW-DF2 put the 7 from the gas 0.56 eV (77%) too low, the 5 splittings on the surface 0.29 eV (31%) too low and the 3 recombinations 0.28 eV (22%) too high. In rev-vdW-DF2, 29 differences between them of over 0.2 eV (0.87 on average) were 58% off, and 86% had the right sign. So rev-vdW-DF2 missed our pass mark (0.2 eV and 25%, with differences under 50% off and 85% right in sign). RPBE met it. Trends between faces are barely tested. No measured case had a halogen, a precursor or a large ligand, or was on Mo or a silicide. In all 26 whole reactions that were checked against tabulated enthalpies (of metal halides, carbonyls and RuO₄), all four methods put the way from the gaseous precursor to the film too far uphill, by a mean 1.6 to 1.9 eV a molecule (47% to 57% of the mean size). Their spread doesn't show this error, and how it's shared among the steps is unknown."], "members": [{"member": "Ru(0001)", "r²SCAN+rVV10": 0.96, "optB88-vdW": 0.89, "RPBE": 0.74}, {"member": "RuAl(100)", "rev-vdW-DF2": 1.76, "r²SCAN+rVV10": 1.94, "optB88-vdW": 1.64, "RPBE": 1.89}, {"member": "RuAl(110)", "note": "On the lowest proposed path DFT couldn't converge this step's saddle, so the barrier is only an estimate, which may be too high or too low. Further bonds part past its top. RuF4* has a moment, but r²SCAN+rVV10 would make the whole slab a magnet. So that method ran without spin, and its energy includes rev-vdW-DF2's change with spin, of -0.00 eV. ", "r²SCAN+rVV10": 0.0, "optB88-vdW": 0.47, "RPBE": 0.17}]}]}